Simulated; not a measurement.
{"formula": "Sr7Y6SF30", "space_group": "R-3", "property": "relaxed structure and formation energy", "method": {"name": "r²SCAN", "program": "dft", "known_error": "On oxides and halides in our tests, it missed measured formation enthalpies by 0.07 eV per atom and volumes by 1% on average. Its competing phases and elements may have used any of our builds. Put on one zero, their energies agreed within 0.13 meV per atom in nine of ten, but about one magnetic run in fifty ended in another state."}, "notes": ["A learned potential took the relaxation's first steps, and DFT finished it. No distortion of lower symmetry was looked for, except any that an order of spins or orbitals brings, so the crystal may be unstable against one.", "The hull is built from a list of measured and predicted phases of these elements, in the same method. Most of those were relaxed by a learned potential and then loosely by DFT, which in a few left the potential's cell as it was.", "In our tests the cohesive energies of 22 transition metals missed by 0.4 eV per atom on average, and a compound carries its elements' errors in proportion.", "A label such as Sr1 counts that element's sites, in the structure's order.", "The gap of a halide in r²SCAN is typically 25 to 35% too narrow, by our tests."], "structure": {"cell": {"a": 14.441, "c": 9.834}, "sites": [["Sr", "3a", 0, 0, 0], ["Sr", "18f", 0.0116, 0.4353, 0.6718], ["Y", "18f", 0.052, 0.8684, 0.3268], ["S", "3b", 0, 0, 0.5], ["F", "18f", 0.0235, 0.4426, 0.9242], ["F", "18f", 0.0286, 0.4263, 0.4212], ["F", "18f", 0.0393, 0.9002, 0.7514], ["F", "18f", 0.051, 0.8655, 0.0875], ["F", "18f", 0.057, 0.2305, 0.5029]], "relaxed_in": "r²SCAN", "before_relaxation": {"source": "a guess, made by putting other elements into another crystal's structure, and relaxing or resizing it with learned potentials", "space_group": "R3", "cell": {"a": 14.474, "c": 9.858}, "sites": [["Sr", "3a", 0, 0, 0], ["Sr", "9b", 0.0115, 0.4354, 0.6648], ["Sr", "9b", 0.1022, 0.7571, 0.6542], ["Y", "9b", 0.0525, 0.868, 0.3195], ["Y", "9b", 0.1841, 0.0523, 0.6664], ["S", "3a", 0, 0, 0.4923], ["F", "9b", 0.0235, 0.4426, 0.9172], ["F", "9b", 0.0284, 0.4253, 0.4143], ["F", "9b", 0.0403, 0.8987, 0.739], ["F", "9b", 0.0515, 0.8657, 0.0811], ["F", "9b", 0.0563, 0.2299, 0.4952], ["F", "9b", 0.0928, 0.7306, 0.9046], ["F", "9b", 0.1091, 0.7529, 0.4017], ["F", "9b", 0.1386, 0.0391, 0.2421], ["F", "9b", 0.1607, 0.7241, 0.1562], ["F", "9b", 0.1835, 0.0513, 0.9047]]}}, "values": {"formation_energy_eV_per_atom": -4.327, "energy_above_hull_meV_per_atom": 0, "cohesive_energy_eV_per_atom": 5.84, "band_gap_eV": 5.89, "gap_is_direct": true, "least_direct_gap_eV": 5.89, "density_g_per_cm3": 4.9, "volume_Å3_per_atom": 13.46, "magnetic_order": "none", "dimensions_of_bonding": 3, "is_polar": false, "nearest_neighbours_Å": {"Y–F": 2.25, "Sr–F": 2.49, "Y–S": 2.92}, "neighbours": {"Sr1": "12 F (6 at 2.55 and 6 at 3.03 Å) [distorted SrF₁₂ icosahedron]", "Sr2": "10 F at 2.49 to 2.89 Å", "Y": "8 F at 2.25 to 2.35 Å and 1 S at 2.92 Å", "S": "6 Y at 2.92 Å", "F1": "2 Y at 2.33 and 2.35 Å and 2 Sr at 2.49 and 2.51 Å", "F2 and F4": "1 Y at 2.35 Å and 3 Sr at 2.49 to 2.61 Å", "F3 and F5": "2 Y at 2.25 to 2.31 Å (129 to 131° apart) and 2 Sr at 2.78 to 3.03 Å"}, "shortest_distances_of_other_pairs_Å": {"Sr–Y": 3.81, "Y–Y": 3.92, "Sr–Sr": 3.96}, "lowest_mixture_of_other_formulas": [{"formula": "Sr4Y3F17", "space_group": "P1", "share_of_atoms": 0.92, "formation_energy_eV_per_atom": -4.388, "structure_is_by_analogy": true}, {"formula": "YF3", "space_group": "Pnma", "share_of_atoms": 0.04, "formation_energy_eV_per_atom": -4.486, "structure_is_from": "the Materials Project"}, {"formula": "SrY2S4", "space_group": "Pnma", "share_of_atoms": 0.04, "formation_energy_eV_per_atom": -2.462, "structure_is_from": "the Materials Project"}], "energy_above_that_mixture_meV_per_atom": -12}, "notes_on_the_results": {"notes": ["The crystal's relaxation began in space group R3 with 44 atoms in the primitive cell, and ended within 0.03 Å of the higher symmetry of space group R-3.", "Through its 12 F, Sr1 shares faces with 6 Y, edges with 6 Sr, and corners with 6 Sr. Through its 10 F, Sr2 shares faces with 3 Y, edges with 6 Sr and 3 Y, and corners with 3 Sr. Through its 1 S and 8 F, Y shares faces with 4 Sr, edges with 3 Sr and 5 Y, and a corner with 1 Y.", "The formation energy is relative to fcc Sr (ferromagnetic in r²SCAN, unlike the real metal; the moments lower that metal by about 8 meV per Sr atom), hcp Y (ferromagnetic in r²SCAN, unlike the real metal; the moments lower that metal by about 40 meV per Y atom), orthorhombic S₈ and F₂ molecules.", "No other structure of this formula was found to lie lower.", "No moments survive from a start with parallel spins.", "The band gap is direct, at the zone-boundary point k = (0.5, 0, 0.5). Here k is in the reciprocal axes of the conventional cell."]}, "run_times": {"relaxation_and_ground_state": ["The learned potential PET-MAD, first guess at the structure, which DFT may not use (44 atoms): 19 s on 4 vCPUs (AMD EPYC).", "r²SCAN single point (44 atoms, 3×3×3 k-mesh, spin-polarised): 20 s on 16 vCPUs (AMD EPYC).", "r²SCAN relaxation, 2 runs (44 atoms): 27 s (80 k-points, 2 steps) and 31 s (3×3×3 k-mesh, 7 steps) on 16 vCPUs (AMD EPYC).", "r²SCAN single point with band energies, 2 runs (44 atoms, 3×3×3 k-mesh): 43 s (bands at 30 k-points) and 51 s (bands at 48 k-points) on 16 vCPUs (AMD EPYC).", "Together these used 47 vCPU-minutes."]}}